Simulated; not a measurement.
{"formula": "Ir5ZnAl4", "space_group": "P4/mmm", "property": "Bader charges", "method": {"name": "r²SCAN, with Bader's analysis of the density", "program": "our DFT code", "known_error": "In our tests on over 100 crystals, our DFT code's and VASP's mean charges of an element differed by 0.01 e in the median, and by about 0.3 e at most, in perchlorates, where our DFT code's match a calculation with all the electrons."}, "notes": ["Sites are numbered by element in the order of the structure's list, and are given only where an element's atoms differ by 0.05 e or more.", "A Bader charge is not an oxidation state: in a salt it's usually smaller, and in an alloy it also counts how the atoms share the space.", "Our own script averages the atoms' charges, and gives any maximum of the density on a bond between two like atoms of a non-metal or metalloid to those atoms.", "Electrons between the atoms, as in an electride, count as an atom's unless the density has a maximum there.", "The values leave out spin–orbit coupling."], "values": {"mean_charges_e": {"Ir": -1.96, "Zn": 0.61, "Al": 2.29}, "charges_of_unlike_sites_e": {"Ir1": -2.23, "Ir2": -2.2, "Ir3": -1.58}, "mean_basin_volumes_Å3": {"Ir": 21.6, "Zn": 9.6, "Al": 4.1}}, "structure": {"cell": {"a": 2.991, "c": 14.986}, "sites": [["Ir", "1a", 0, 0, 0], ["Ir", "2g", 0, 0, 0.1988], ["Ir", "2g", 0, 0, 0.3966], ["Zn", "1d", 0.5, 0.5, 0.5], ["Al", "2h", 0.5, 0.5, 0.1008], ["Al", "2h", 0.5, 0.5, 0.3029]], "relaxed_in": "r²SCAN", "starting_structure": "a calculated one from the Alexandria database"}, "ground_state": {"method": "r²SCAN", "program": "our DFT code", "energy_above_hull_meV_per_atom": 6, "magnetic_order": "none"}, "run_times": {"this_property": ["Our DFT code, r²SCAN single point with Bader charges (10 atoms, 676 k-points): 20 s on 4 vCPUs (AMD EPYC)."]}}